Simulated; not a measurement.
{"formula": "Ba2LaCu2VO8", "space_group": "P4/mmm", "property": "magnetic ground state among collinear orders", "method": {"name": "r²SCAN", "program": "dft", "known_error": "On oxides and halides that come out as metals without a U in our tests, it told rightly whether a magnet has a net moment or is an antiferromagnet in 25 of 44, and gave moments to 32 of 38 that have no magnetic order. Its competing phases and elements may have used any of our builds. Put on one zero, their energies agreed within 0.13 meV per atom in nine of ten, but about one magnetic run in fifty ended in another state."}, "notes": ["The moments are spins alone, and a site's is that within a sphere whose radius is about 0.4 of its atom's shortest bond.", "r²SCAN binds monovalent Cu in oxides too weakly against divalent Cu and the metal, by about 0.1 eV for each Cu atom in our test against measurement. So it makes Cu₂O unstable against CuO and Cu, though the real one is stable.", "Without a U, r²SCAN can turn an insulating oxide or halide with moments into a metal.", "r²SCAN can give a metal moments that are too large, or that the real one lacks, and can choose the wrong order."], "caution": "Some of these results are doubtful; see the notes after them.", "values": {"magnetic_order": "antiferromagnetic", "kind_of_order_is_decided_in_this_method": true, "net_moment_μB_per_formula_unit": 0.0, "site_moments_μB": {"Cu": [0.47, -0.47]}, "list_of_orders": [{"order": "the ground state's order (spins opposed in all of the Cu–Cu pairs at 3.54 Å, all at 3.91 Å and all at 8.30 Å)", "energy_meV_per_magnetic_atom": -56}, {"order": "spins opposed in all of the Cu–Cu pairs at 3.54 Å, all at 3.91 Å and none at 8.30 Å", "energy_meV_per_magnetic_atom": -55}, {"order": "spins opposed in none of the Cu–Cu pairs at 3.54 Å, all at 3.91 Å and all at 8.30 Å", "energy_meV_per_magnetic_atom": -52}, {"order": "spins opposed in none of the Cu–Cu pairs at 3.54 Å, all at 3.91 Å and none at 8.30 Å", "energy_meV_per_magnetic_atom": -51}, {"order": "parallel spins (0.2 μB on Cu)", "energy_meV_per_magnetic_atom": 0}]}, "structure": {"cell": {"a": 3.91, "c": 11.822}, "sites": [["Ba", "2g", 0, 0, 0.3194], ["La", "1a", 0, 0, 0], ["Cu", "2h", 0.5, 0.5, 0.1492], ["V", "1d", 0.5, 0.5, 0.5], ["O", "2e", 0, 0.5, 0.5], ["O", "2h", 0.5, 0.5, 0.3466], ["O", "4i", 0, 0.5, 0.1339]], "relaxed_in": "r²SCAN", "starting_structure": "a calculated one from the Open Quantum Materials Database"}, "ground_state": {"method": "r²SCAN", "program": "dft", "energy_above_hull_meV_per_atom": 86}, "notes_on_the_results": {"notes": ["By their coarse meshes of k-points, the list's energies can be several meV off.", "Spins are opposed in all of the Cu–Cu pairs at 3.53 Å and in all at 3.91 Å. The spins form (112) layers 1.0 to 1.5 Å apart, two up and two down. The pairs that O bridges at over 140° are Cu–O–Cu at 3.91 Å (169°), all opposed.", "This is the lowest state found from 11 collinear starts. The list's distances and energies, per Cu, are from rougher runs with fewer k-points, on the structure relaxed from parallel spins. With the two compared states relaxed and with the full k-points, this state lies 49 meV per Cu below the state without moments. The list leaves out further states, from −1.1 up."]}}